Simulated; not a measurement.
{"formula": "PdIBr4", "space_group": "P-1", "property": "band gap", "method": {"name": "HSE06, without phonons or spin–orbit coupling", "program": "dft", "known_error": "In our one test on a magnet of a 4d or 5d metal HSE06's gap was about 2 eV wider than the measured one, and in 44 magnetic insulators of 3d metals it missed by 0.7 eV on average."}, "notes": ["Whether the gap is direct is judged in the zone of the magnetic cell, which is twice as large as the crystal's primitive cell and folds its bands.", "Spin–orbit coupling, which is left out, may change this gap.", "The remaining notes are on the crystal's structure and ground state.", "r²SCAN+rVV10 can choose the wrong magnetic order, or give one to a crystal that really has none."], "caution": "The crystal's structure or ground state is in some doubt; see the notes after the results.", "values": {"band_gap_eV": 1.18, "gap_type": "indirect", "least_direct_gap_eV": 1.22, "band_gap_with_spin_orbit_eV": null, "sizes_of_the_largest_moments_within_atomic_spheres_μB": {"Pd": 0.51, "Br": 0.17}}, "structure": {"cell": {"a": 6.594, "b": 7.207, "c": 9.022, "alpha": 70.22, "beta": 79.82, "gamma": 82.84}, "sites": [["Pd", "2i", 0.2299, 0.4692, 0.1098], ["I", "2i", 0.1981, 0.8912, 0.339], ["Br", "2i", 0.0078, 0.3806, 0.7051], ["Br", "2i", 0.0967, 0.7307, 0.8832], ["Br", "2i", 0.3664, 0.2119, 0.3507], ["Br", "2i", 0.4499, 0.3116, 0.9266]], "relaxed_in": "r²SCAN+rVV10", "starting_structure": "a calculated one from the Alexandria database"}, "ground_state": {"method": "r²SCAN+rVV10", "program": "dft", "energy_above_hull_meV_per_atom": 52, "band_gap_eV": 0.36, "band_gap_with_spin_orbit_eV": 0.35, "magnetic_order": "antiferromagnetic", "kind_of_order_is_decided_in_this_method": false}, "notes_on_the_results": {"notes": ["HSE06 with spin–orbit coupling isn't set up here for magnets. The change that the coupling makes in r²SCAN+rVV10 would leave a gap of 1.17 eV, but what it does to this partly filled shell there needn't hold in HSE06.", "The remaining notes are on the crystal's structure and ground state.", "The crystal's relaxation began in space group C2/c with 12 atoms in the primitive cell, and didn't keep that symmetry.", "The magnetic order is undecided, since the lowest states are too close to rank with confidence."]}, "run_times": {"this_property": ["HSE06 single point with band energies (24 atoms, 12 k-points, bands at 6 k-points, spin-polarised): 71 s on 32 vCPUs (Intel Xeon)."]}}